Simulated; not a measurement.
{"formula": "KCl", "space_group": "Fm-3m", "property": "the optical frequencies, with the atoms that move in each", "method": {"name": "lattice dynamics at Γ, starting from the crystal as relaxed in HSEsol", "program": "our DFT code", "run_in": "HSEsol", "as_run": ["Our DFT code calculated the vibrations at Γ by perturbation theory in HSEsol, for the relaxed crystal."], "in_general": "The harmonic frequencies at the zone centre of the primitive cell are calculated in the ground state's own method and magnetic order, for a metal or an insulator. They leave out the longitudinal shift, anharmonicity and the rest of the zone, so they can't show that a crystal is stable. Against 15 or more crystals' measurements, r²SCAN's and HSE06's highest frequency was typically 2 or 3% off, more if soft. Our DFT code gives the force constants, or VASP the forces on displaced atoms, from which our own scripts take them. The scripts impose the crystal's symmetry and the acoustic sum rule, and find the modes."}, "notes": ["Our DFT code calculated the vibrations at Γ by perturbation theory in HSEsol, for the relaxed crystal."], "structure": {"cell": {"a": 6.24}, "sites": [["K", "4a", 0, 0, 0], ["Cl", "4b", 0.5, 0.5, 0.5]], "relaxed_in": "HSEsol", "starting_structure": "a measured one from the Crystallography Open Database"}, "values": {"lowest_optical_vibration_at_Γ_in_cm⁻¹": 141, "highest_vibration_at_Γ_without_the_longitudinal_shift_in_cm⁻¹": 141}, "notes_on_the_results": {"notes": ["Optical vibrations at Γ in cm⁻¹: 141 (×3). Its kinetic energy is 52% Cl and 48% K. In a polar crystal these are the transverse frequencies.", "Each element's frequency in cm⁻¹, if one of its atoms moved in every primitive cell, all in step, with the other atoms held, as a root mean square over sites and directions: K 97 and Cl 102. The root mean square of all the frequencies at Γ, with the three acoustic ones as zero, is 100 cm⁻¹."]}, "run_times": {"this_calculation": ["Our DFT code, HSEsol DFPT Γ-point phonons with their ground state (2 atoms, 5×5×5 k-mesh): 28 s on 16 vCPUs (Intel Xeon)."]}}